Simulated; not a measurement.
{"material": "amorphous Ge₅₀Si₁₄Se₂₁Te₁₅", "nominal_atomic_percent": {"Ge": 50.0, "Se": 21.0, "Si": 14.0, "Te": 15.0}, "how_its_cells_were_made": "A learned potential (a NEP) cooled 6 melts of about 100 atoms (starting temperature 1200 K) at 0.7 K/ps, under 0.3 GPa, and another, PET-MAD, annealed them. VASP, in r²SCAN+rVV10 without spin, then relaxed each glass's atoms and volume at 0 K. The melts were cooled under a load, which was chosen to bring six trial glasses near their measured densities. So fast a quench leaves more disorder than a real glass has, and the composition may really crystallise or unmix.", "cell": "Number 6 of 6. One cell's values scatter about the glass's.", "atoms_in_the_cell": {"Ge": 50, "Se": 21, "Si": 14, "Te": 15}, "structure": {"method": "A learned potential's quench, last relaxed in r²SCAN+rVV10 by our DFT code.", "cubic_cell_side_angstrom": 13.718, "positions_angstrom": {"Ge": [[7.81, 1.0, 12.41], [5.89, 2.68, 8.31], [5.46, 13.58, 5.96], [13.45, 11.56, 12.52], [7.77, 10.49, 5.31], [7.25, 6.83, 0.79], [7.75, 7.85, 8.07], [12.93, 6.49, 1.24], [3.3, 6.94, 11.38], [0.1, 8.75, 5.33], [5.47, 5.09, 8.75], [6.15, 9.04, 0.02], [1.59, 3.86, 8.28], [4.04, 12.95, 3.97], [9.34, 0.8, 7.45], [5.55, 11.6, 2.52], [1.6, 13.48, 3.3], [11.08, 1.46, 4.12], [4.2, 10.38, 0.87], [13.1, 2.88, 4.27], [11.34, 2.92, 10.04], [5.44, 1.18, 1.3], [1.47, 0.82, 7.91], [0.15, 3.23, 10.22], [9.98, 9.32, 5.04], [13.25, 10.43, 0.94], [3.49, 2.81, 4.17], [2.62, 8.92, 2.09], [13.1, 1.49, 0.89], [3.08, 5.75, 9.19], [13.05, 0.23, 12.45], [13.19, 3.83, 1.95], [0.1, 6.78, 3.85], [0.2, 8.06, 7.78], [4.99, 12.87, 8.43], [13.21, 8.58, 10.23], [13.67, 11.5, 3.12], [10.85, 9.79, 0.87], [13.55, 5.56, 7.66], [3.51, 10.97, 5.37], [5.81, 4.79, 0.37], [9.98, 10.02, 12.25], [0.78, 8.32, 0.54], [1.71, 10.06, 4.05], [7.76, 10.89, 13.11], [12.81, 5.08, 5.35], [3.63, 12.4, 13.18], [4.7, 8.71, 5.72], [12.92, 13.34, 8.09], [8.67, 1.86, 5.13]], "Se": [[1.22, 1.43, 5.12], [11.62, 0.07, 2.17], [6.37, 6.31, 6.88], [3.33, 4.85, 5.62], [12.36, 12.61, 5.81], [11.63, 1.75, 7.78], [7.08, 5.2, 10.56], [7.6, 12.83, 4.95], [7.58, 6.59, 3.17], [1.78, 0.78, 1.15], [2.18, 4.05, 2.36], [11.4, 5.36, 8.97], [9.57, 11.12, 2.52], [4.01, 7.23, 3.11], [9.44, 12.2, 8.32], [4.14, 1.36, 9.21], [7.97, 0.65, 1.37], [10.89, 0.19, 11.32], [6.26, 9.58, 3.67], [0.5, 4.52, 12.23], [5.95, 2.26, 5.97]], "Si": [[10.54, 5.24, 4.7], [9.59, 7.76, 11.6], [12.29, 5.62, 12.69], [2.33, 5.84, 3.83], [9.42, 6.58, 13.61], [9.75, 7.25, 3.66], [11.31, 12.37, 9.6], [11.64, 6.84, 10.8], [7.74, 12.06, 1.47], [12.19, 10.51, 4.87], [1.36, 8.43, 11.88], [11.95, 10.54, 10.94], [7.56, 7.39, 10.42], [10.78, 7.51, 1.56]], "Te": [[10.3, 3.71, 2.66], [8.1, 1.96, 9.49], [2.05, 10.91, 11.38], [5.42, 8.7, 11.14], [5.54, 2.57, 12.58], [10.24, 8.33, 7.48], [2.48, 11.94, 7.68], [3.38, 5.67, 13.61], [2.82, 8.17, 8.11], [10.1, 4.24, 12.82], [6.46, 10.05, 7.59], [6.18, 12.5, 11.76], [5.95, 3.51, 2.63], [1.36, 0.98, 11.01], [9.15, 4.17, 6.48]]}}, "density": {"method": "The volume that VASP's r²SCAN+rVV10 gave after the learned potential's quench.", "known_error": "It was about 4% under the measured density in 32 chalcogenide glasses and films.", "g_per_cm3": 4.89}, "thermal_conductivity": {"method": "Calculated by the harmonic theory of Allen and Feldman, in r²SCAN+rVV10 without spin, by our plane-wave PAW DFT code. That relaxed the cell's atoms again at its volume, to 0.003 eV/Å, and found its force constants by perturbation theory, at 300 eV and Γ. They were interpolated to 4×4×4 wavevectors. The long-ranged forces of the Born charges are left out in this cell, where the filled and empty levels at that k-point, which may be a defect's, lie within 0.5 eV, and the levels there are smeared by 0.05 eV. A mode's diffusivity sums its couplings to the others by the heat flux, and we gave that sum's delta function a Gaussian's standard deviation of 0.48 meV, which is four spacings of the lower half of the modes. The modes have Bose–Einstein statistics, and the structure is frozen at every temperature. Anharmonicity, the long free paths of sound waves, any electrons' heat and a film's interfaces are left out.", "known_error": "It usually reads low, and it failed its check on changes. For about 35 chalcogenide glasses and films at room temperature, it gave a median of about 0.75 of the measured value, and 0.6 to 1.15 for eight in ten. Most bulk selenides read about 0.7, as did Ge₂Sb₂Te₅, the best-measured film, while one laboratory's films and two Te-rich glasses mostly read high. It followed the changes among bulk Ge–Ga–Se glasses, but among like tellurides it did worse than assuming none. Other temperatures are unchecked, and many such glasses soften or crystallise below 600 K.", "at_300_k_w_per_m_k": 0.217, "along_x_y_and_z_at_300_k_w_per_m_k": [0.207, 0.229, 0.215], "by_temperature_w_per_m_k": {"100 K": 0.191, "150 K": 0.206, "200 K": 0.212, "250 K": 0.215, "300 K": 0.217, "400 K": 0.219, "500 K": 0.22, "600 K": 0.22}}, "run_times": ["r²SCAN+rVV10 relaxation, perturbation theory and Allen–Feldman sums in our DFT code (100 atoms): 894 s on 16 vCPUs (AMD EPYC)."]}